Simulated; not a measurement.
{"formula": "CaAg8In4", "space_group": "I4/mmm", "property": "optical response and colour of a metal", "method": {"name": "r²SCAN", "program": "dft", "known_error": "In our tests on 21 metals, its reflectance near 633 nm missed the measured one by 4 percentage points in the median, but by 19 to 28 in copper, TiN and AuAl₂, and in an earlier test by 38 in VN."}, "notes": ["The spectrum is that of independent particles, without local fields or spin–orbit coupling. The free electrons' damping isn't calculated, but taken as 0.1 eV. The transitions between bands are smeared by 0.1 eV, and their lifetimes, which would smooth peaks and dips, are left out.", "A reflectance is a flat surface's at normal incidence, and the colour is that of its mirror reflection in daylight. They and ε are means over polarisations. The film is free-standing and has that mean ε, and the sunlight is AM1.5G. The sphere is far smaller than the wavelength, and a value for a range is a mean over photon energy.", "r²SCAN puts the filled d bands of Ag too high, so any transitions from them begin too low, in a true metal by some tenths of an eV.", "The lowest plasmon is taken as the first energy at which ε₁ rises through zero with an ε₂ under 2, or under 5 if that zero is sharp. The strongest peak of energy loss can lie far higher."], "values": {"unscreened_plasma_energy_of_free_electrons_eV": 5.47, "least_unscreened_plasma_energy_over_polarisations_eV": 5.03, "polarisation_of_plasmon_and_onset": "along c", "lowest_plasmon_eV": 7.88, "interband_onset_eV": null, "reflectance_percent": {"450 nm": 67, "550 nm": 74, "633 nm": 78, "650 nm": 78}, "permittivity_at_633_nm": {"ε1": -20, "ε2": 15}, "interband_ε2": {"0.5 eV": 113, "0.75 eV": 48, "1 eV": 43, "1.25 eV": 32, "1.5 eV": 25, "2 eV": 13, "3 eV": 7.3, "5 eV": 3.6}, "plasmonic_quality_−ε1/ε2_at_633_nm": 1.3, "colour_CIELAB": {"L*": 89, "a*": 1, "b*": 6, "C*": 6}, "sunlight_absorbed_by_an_opaque_piece_percent": 25, "daylight_through_a_10_nm_film_percent": 29, "width_of_hyperbolic_range_eV": 0.0, "absorption_of_a_small_sphere_in_water_um2_per_um3": {"400 to 700 nm": 18, "700 to 1350 nm": 3.3}, "mean_interband_ε2_from_800_to_2500_nm": 45}, "structure": {"cell": {"a": 9.617, "c": 5.757}, "sites": [["Ca", "2a", 0, 0, 0], ["Ag", "8i", 0.3509, 0, 0], ["Ag", "8j", 0.2859, 0.5, 0], ["In", "8f", 0.25, 0.25, 0.25]], "relaxed_in": "r²SCAN", "starting_structure": "a calculated one from the Alexandria database"}, "ground_state": {"method": "r²SCAN", "program": "dft", "energy_above_hull_meV_per_atom": 80, "magnetic_order": "none"}, "notes_on_the_results": {"notes": ["The free electrons' plasma energy is 5.47 eV (5.0 across c and 6.3 along c). The plasmon is given for light polarised along c, where the crystal conducts best. With the transitions between bands, the lowest plasmon lies at 7.88 eV, where that polarisation's ε₁ rises through zero and ε₂, with the free electrons' part, is 1.5. By axis, the lowest plasmons are: none under 8 eV across c and 7.88 eV along c.", "For light polarised along c, the ε₂ of the transitions between bands is already over 1 at 0.3 eV, the lowest energy that is looked at, so no onset is given. A clear window, in which it stays under 1 just above the plasmon, is looked for only where the plasmon lies under 5 eV.", "At 633 nm, depending on the polarisation, it reflects 75% across c and 84% along c, a contrast of 9 points.", "The absorption of a small sphere of it in water has no strong, clear peak between 0.5 and 5 eV, but rises to 131 μm² per μm³ by 5 eV. The sphere's plasmon needs ε₁ near −3.5 and a small ε₂.", "From 7.89 eV to 8 eV, the highest that is looked at, ε₁ is negative for one polarisation and positive for another. But to count as hyperbolic it has to be larger in size than ε₂ in both, and no such range is 0.05 eV wide. Within that stretch it comes nearest at 7.95 eV, where ε is −0.04 + 1.9i across c and 0.03 + 1.5i along c."]}, "run_times": {"this_property": ["r²SCAN single point with independent-particle optics (13 atoms, 256 k-points, 128-point k-mesh for the optics, 191 bands, k·p interpolation between the k-points): 4.0 min on 4 vCPUs (Intel Xeon)."]}}